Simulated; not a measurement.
{"formula": "GaAl2(PO4)3", "space_group": "C2", "property": "refractive index and optical absorption", "method": {"name": "r²SCAN by independent particles, moved to HSE06's gap, without excitons, local fields, phonons or spin–orbit coupling", "program": "dft", "known_error": "In our tests on 54 crystals with direct gaps over 1.2 eV, it missed the refractive index measured below the gap by 3% on average, while Abbe numbers were about a quarter too high, and absorption near the edge was often only half the measured."}, "notes": ["The onsets share the error of HSE06's gap. In our tests on 19 crystals other than halides to which it gave over 6 eV, HSE06 missed the measured gap, mostly an edge of absorption, by 0.65 eV on average, and was usually too narrow.", "The remaining notes are on the crystal's structure and ground state.", "The gap in r²SCAN is typically 20 to 30% too narrow, by our tests."], "values": {"refractive_index_at_long_wavelengths": 1.54, "electronic_permittivity": 2.37, "refractive_index_at_589_nm": 1.55, "birefringence_at_long_wavelengths": 0.007, "birefringence_at_589_nm": 0.007, "abbe_number": 86, "onset_of_direct_absorption_at_1_per_μm_eV": 8.04, "onset_above_band_gap_eV": 0.83, "onset_of_direct_absorption_at_10_per_μm_eV": 8.71, "direct_absorption_at_589_nm_per_μm": 0, "efficiency_of_an_ideal_solar_cell_0.5_μm_thick_by_direct_absorption_percent": 0.0}, "structure": {"cell": {"a": 8.539, "b": 4.942, "c": 10.993, "beta": 90.58}, "sites": [["Ga", "2a", 0, 0.0021, 0], ["Al", "4c", 0.2304, 0.6976, 0.3329], ["P", "2b", 0, 0.0005, 0.5], ["P", "4c", 0.2292, 0.6994, 0.8322], ["O", "4c", 0.06, 0.8204, 0.3974], ["O", "4c", 0.0674, 0.7994, 0.8721], ["O", "4c", 0.1304, 0.1819, 0.55], ["O", "4c", 0.1589, 0.212, 0.0578], ["O", "4c", 0.2068, 0.3771, 0.2699], ["O", "4c", 0.2108, 0.4106, 0.7849]], "relaxed_in": "r²SCAN", "starting_structure": "a calculated one from the Materials Project"}, "ground_state": {"method": "r²SCAN", "program": "dft", "energy_above_hull_meV_per_atom": 0, "magnetic_order": "none"}, "notes_on_the_results": {"notes": ["Every transition is moved up by 1.25 eV, which makes the least direct gap 7.32 eV, as in HSE06. The band gap in HSE06 is 7.21 eV, and without phonons nothing is absorbed between the two.", "The transition across r²SCAN's least direct gap, at Γ, is weak: its Kane energy 2|p|²/m is 0.02 eV, as a mean over polarisations. The first transition at that point whose mean Kane energy is 1 eV or more lies 1.32 eV higher.", "Direct absorption that is under 1 per μm, but can still matter in a thick piece, begins at the least direct gap of 7.32 eV.", "Some polarisation reaches 1 per μm at 7.64 eV, and at 8.15 eV all of them do, a spread of 0.51 eV. The first polarisation lies at 36° from a and the last at 29° from a, 65° apart.", "Up to 14 eV, the mean ε₂, smoothed, has peaks of 1.0 at 9.0 eV and 2.8 at 11.9 eV."]}, "run_times": {"this_property": ["HSE06 single point with band energies (18 atoms, 30 k-points, bands at 5 k-points): 18 s on 16 vCPUs (AMD EPYC).", "r²SCAN single point with independent-particle optics, 2 runs (18 atoms, 72 k-points): 29 s (1 k-point for the optics, 36 empty bands) and 4.8 min (55 empty bands) on 4 vCPUs (AMD EPYC).", "Together these used 26 vCPU-minutes."]}}